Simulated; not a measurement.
{"formula": "Zr4O", "space_group": "Pm-3m", "property": "Bader charges", "method": {"name": "r²SCAN, with Bader's analysis of the density", "program": "our DFT code", "known_error": "In our tests on over 100 crystals, our DFT code's and VASP's mean charges of an element differed by 0.01 e in the median, and by about 0.3 e at most, in perchlorates, where our DFT code's match a calculation with all the electrons."}, "notes": ["Sites are numbered by element in the order of the structure's list, and are given only where an element's atoms differ by 0.05 e or more.", "A Bader charge is not an oxidation state: in a salt it's usually smaller, and in an alloy it also counts how the atoms share the space.", "Our own script averages the atoms' charges, and gives any maximum of the density on a bond between two like atoms of a non-metal or metalloid to those atoms.", "Electrons between the atoms, as in an electride, count as an atom's unless the density has a maximum there."], "values": {"mean_charges_e": {"Zr": 0.39, "O": -1.55}, "charges_of_unlike_sites_e": {"Zr1": -0.04, "Zr2": 0.53}, "mean_basin_volumes_Å3": {"Zr": 20.9, "O": 10.4}}, "structure": {"cell": {"a": 4.548}, "sites": [["Zr", "1a", 0, 0, 0], ["Zr", "3c", 0, 0.5, 0.5], ["O", "1b", 0.5, 0.5, 0.5]], "relaxed_in": "r²SCAN", "starting_structure": "a calculated one from the Alexandria database"}, "ground_state": {"method": "r²SCAN", "program": "our DFT code", "energy_above_hull_meV_per_atom": 35, "magnetic_order": "none"}, "notes_on_the_results": {"notes": ["The remaining notes are on the crystal's structure and ground state.", "Another structure of this formula, one from the Materials Project in space group R-3, lies 34 meV per atom below the crystal."]}, "run_times": {"this_property": ["Our DFT code, r²SCAN single point with Bader charges (5 atoms, 11×11×11 k-mesh): 20 s on 4 vCPUs (AMD EPYC)."]}}